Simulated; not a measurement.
{"formula": "Rb2GeP2", "space_group": "Ibam", "property": "Bader charges", "method": {"name": "r²SCAN+rVV10, with Bader's analysis of the density", "program": "our DFT code", "known_error": "In our tests on over 100 crystals, our DFT code's and VASP's mean charges of an element differed by 0.01 e in the median, and by about 0.3 e at most, in perchlorates, where our DFT code's match a calculation with all the electrons."}, "notes": ["A Bader charge is not an oxidation state: in a salt it's usually smaller, and in an alloy it also counts how the atoms share the space.", "Our own script averages the atoms' charges, and gives any maximum of the density on a bond between two like atoms of a non-metal or metalloid to those atoms.", "The remaining notes are on the crystal's structure and ground state.", "The gap in r²SCAN+rVV10 is typically 20 to 30% too narrow, by our tests."], "values": {"mean_charges_e": {"Rb": 0.77, "Ge": 0.66, "P": -1.1}, "mean_basin_volumes_Å3": {"Rb": 30.0, "Ge": 15.9, "P": 38.0}}, "structure": {"cell": {"a": 7.103, "b": 13.519, "c": 6.334}, "sites": [["Rb", "8j", 0.1613, 0.3538, 0], ["Ge", "4a", 0, 0, 0.25], ["P", "8j", 0.1645, 0.0957, 0]], "relaxed_in": "r²SCAN+rVV10", "starting_structure": "a calculated one, made by putting other elements into a structure from the Materials Project or the Crystallography Open Database and relaxing it with the learned potential PET-OMat"}, "ground_state": {"method": "r²SCAN+rVV10", "program": "our DFT code", "energy_above_hull_meV_per_atom": 0, "magnetic_order": "none"}, "run_times": {"this_property": ["Our DFT code, r²SCAN+rVV10 single point with Bader charges (10 atoms, 128 k-points): 51 s on 4 vCPUs (Intel Xeon)."]}}